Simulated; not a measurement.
{"formula": "RbNaZnS2", "space_group": "C2/c", "property": "relaxed structure and formation energy", "method": {"name": "r²SCAN+rVV10", "program": "dft"}, "notes": ["A learned potential took the relaxation's first steps, and DFT finished it. No distortion of lower symmetry was looked for, except any that an order of spins or orbitals brings, so the crystal may be unstable against one.", "The hull is built from a list of measured and predicted phases of these elements, in the same method. Most of those were relaxed by a learned potential and then loosely by DFT, which in a few left the potential's cell as it was.", "The formation energy is relative to bcc Rb, bcc Na, hcp Zn and orthorhombic S₈.", "Our list of phases has no other structure of this formula, so none was compared.", "The gap in r²SCAN+rVV10 is typically 20 to 30% too narrow, by our tests."], "structure": {"cell": {"a": 8.029, "b": 11.631, "c": 6.39, "beta": 123.35}, "sites": [["Rb", "4e", 0, 0.1218, 0.25], ["Na", "4e", 0, 0.7609, 0.25], ["Zn", "4e", 0, 0.4963, 0.25], ["S", "8f", 0.1837, 0.3929, 0.1288]], "relaxed_in": "r²SCAN+rVV10", "before_relaxation": {"source": "a calculated one, made by putting other elements into a structure from the Materials Project or the Crystallography Open Database and relaxing it with the learned potential PET-OMat", "space_group": "C2/c", "cell": {"a": 8.292, "b": 11.641, "c": 6.554, "beta": 124.27}, "sites": [["Rb", "4e", 0, 0.1209, 0.25], ["Na", "4e", 0, 0.7615, 0.25], ["Zn", "4e", 0, 0.495, 0.25], ["S", "8f", 0.1831, 0.3938, 0.1313]]}}, "values": {"formation_energy_eV_per_atom": -1.21, "energy_above_hull_meV_per_atom": 17, "cohesive_energy_eV_per_atom": 3.17, "band_gap_eV": 2.93, "gap_is_direct": true, "least_direct_gap_eV": 2.93, "density_g_per_cm3": 3.17, "volume_Å3_per_atom": 24.92, "magnetic_order": "none", "dimensions_of_bonding": 3, "is_polar": false, "nearest_neighbours_Å": {"Zn–S": 2.34, "Na–S": 2.69, "Rb–S": 3.34}, "neighbours": {"Rb": "6 S (2 at 3.34, 2 at 3.46 and 2 at 3.74 Å), 2 Na at 3.47 Å and 2 Zn at 3.76 Å [2 more S at 4.37 Å]", "Na": "4 S (2 at 2.69 and 2 at 2.70 Å) [NaS₄, with angles of 97, 99, 110 and 127°]", "Zn": "4 S (2 at 2.34 and 2 at 2.40 Å) [ZnS₄ tetrahedron, angles 95 to 118°]", "S": "2 Zn at 2.34 and 2.40 Å (85° apart), 2 Na at 2.69 and 2.70 Å and 3 Rb (1 at 3.34, 1 at 3.46 and 1 at 3.74 Å)"}, "shortest_distances_of_other_pairs_Å": {"Na–Zn": 3.08, "Zn–Zn": 3.2, "Na–Na": 3.51}, "lowest_mixture_of_other_formulas": [{"formula": "Na6ZnS4", "space_group": "P6_3mc", "share_of_atoms": 0.367, "formation_energy_eV_per_atom": -1.247, "structure_is_from": "the Materials Project"}, {"formula": "Rb2ZnS2", "space_group": "Ibam", "share_of_atoms": 0.333, "formation_energy_eV_per_atom": -1.263, "structure_is_by_analogy": true}, {"formula": "Rb2Zn3S4", "space_group": "Ibam", "share_of_atoms": 0.3, "formation_energy_eV_per_atom": -1.162, "structure_is_from": "the Materials Project"}], "energy_above_that_mixture_meV_per_atom": 17}, "notes_on_the_results": {"notes": ["Through its 4 S, Na shares edges with 2 Na and 1 Zn, and corners with 6 Zn. Through its 4 S, Zn shares edges with 1 Na and 2 Zn, and corners with 6 Na. That count leaves out Rb.", "No moments survive from a start with parallel spins.", "The band gap is direct, at Γ."], "on_the_method": {"known_error": "On compounds with a large volume per atom in our tests, it missed measured formation enthalpies by 0.06 eV per atom and volumes by 1.7% on average. Its competing phases and elements may have used any of our builds. Put on one zero, their energies agreed within 0.13 meV per atom in nine of ten, but about one magnetic run in fifty ended in another state."}}, "run_times": {"relaxation_and_ground_state": ["r²SCAN+rVV10 single point (10 atoms, 36 k-points, spin-polarised): 11 s on 4 vCPUs (Intel Xeon).", "r²SCAN+rVV10 single point (10 atoms, 160 k-points): 8 s on 16 vCPUs (Intel Xeon).", "r²SCAN+rVV10 relaxation (10 atoms, 36 k-points, 6 steps): 9 s on 16 vCPUs (AMD EPYC).", "r²SCAN+rVV10 single point with band energies (10 atoms, 36 k-points, bands at 108 k-points): 9 s on 16 vCPUs (AMD EPYC).", "r²SCAN+rVV10 single point with band energies (10 atoms, 36 k-points, bands at 5 k-points): 6 s on 4 vCPUs (Intel Xeon).", "Together these used 8.1 vCPU-minutes."]}}